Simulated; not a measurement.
{"material": "P-3m1 Sb₂Te(0001) on Pmmn Cu₃Al(001)", "family": "joints between two conductors", "design": {"substrate": "Cu3Al", "film": "Sb2Te", "fit": 1}, "method": "One abrupt interface between two stoichiometric slabs in vacuum, at 0 K, with the film strained to the substrate. Indices are on the axes of each space group's standard setting. Each crystal was relaxed beforehand in r²SCAN+rVV10 in VASP. The learned potential PET-MAD ranked its faces and endings, and with D3 chose the arrangement, and but for magnetic metals and some other magnets set the film's thinning and inner displacements and each slab's far face, which DFT holds as they are. r²SCAN+rVV10 in our DFT code (PAW, 480 eV, dipole correction) relaxed up to 6 Å on each side of the interface, and the same atoms of each slab alone, for up to three pairs of endings. The values are those of the pair with the highest work of separation less the cost of its two cuts, which is the potential's less what the bare slabs gain in DFT.", "check_against_measurements": {"summary": "The works were compared with published values for 30 pairs. The 6 pairs of solid elements, whose values rest on estimated surface energies, were 0.27 J/m² off (root mean square), but the 24 of a metal on a carbide, nitride or boride, mostly measured as liquid drops and then raised by 28% (the median by which the solid metals' calculated surface energies exceed their liquids' measured surface tensions), were 1.3 J/m² too high on average, and their differences hardly beat predicting none (1.15 against 1.26 J/m²). The work functions of 41 faces, nearly all of elements, were 0.31 eV off, and 0.11 eV too low on average. Works between other compounds, and the distance, are unchecked. About a fifth of the library was added after this comparison: most of its magnets, ordered alloys and semimetals, every crystal of over 24 atoms, and those with Pr, Nd or a noble gas.", "properties": {"work of separation": {"bar": "missed, with an error in a change of 1.18 J/m², against a bar of 0.45 and 1.44 for predicting no change", "least_change_taken_as_resolved": "1.45 J/m²"}, "contact potential": {"bar": "missed, with an error in a change of 0.41 eV, against a bar of 0.30 and 0.82 for predicting no change", "least_change_taken_as_resolved": "0.45 eV"}}}, "warnings": ["Nothing tests how far the two crystals would react in time, or whether this interface could be grown. Other faces, endings or oxygen contents can give very different values."], "caution": "Some of these results are doubtful; see the notes after them.", "substrate": {"formula": "Cu3Al", "space_group": "Pmmn", "lattice_lengths_A": [4.175, 5.096, 4.498], "face": "(001)", "cells_in_the_ending": 1, "outer_planes_before_relaxing": "Cu₂, CuAl at 0.8 Å, CuAl at 2.3 Å", "on_the_relaxed_bare_face": "each element's outermost atom lies at a depth of 0.0 Å for Cu and 0.5 Å for Al", "bare_work_function_eV": 4.83}, "film": {"formula": "Sb2Te", "space_group": "P-3m1", "lattice_lengths_A": [4.316, 4.316, 17.768], "face": "(0001)", "cells_in_the_ending": 1, "outer_planes_before_relaxing": "Sb, Sb at 1.5 Å", "on_the_relaxed_bare_face": "each element's outermost atom lies at a depth of 0.0 Å for Sb and 8.0 Å for Te", "note": "The lattice lengths are the unstrained crystal's, and the bare levels the strained film's.", "bare_work_function_eV": 4.33}, "fit": "4 cells of Sb₂Te(0001) on 3 of Cu₃Al(001), with [11-20] along [100], in 63.8 Å² and 108 atoms; the film is strained by +2.3% and −3.3% in the plane and +1.1% along its normal", "values": {"work_of_separation_J_per_m2": 1.07, "shortest_distance_across_A": 2.59, "contact_potential_eV": -0.5}, "standard_errors": {}, "definitions": {"work_of_separation_J_per_m2": "The energy to part the interface into two relaxed slabs, with the film still strained.", "shortest_distance_across_A": "The shortest distance between an atom of the substrate and one of the film.", "contact_potential_eV": "The film's work function less the substrate's, on the bare faces that join."}, "search": ["the learned potential PET-MAD, with D3's dispersion, relaxed 32 placings of 4 pairs of endings, and has a work of separation of 1.46 J/m² for this one", "Cu₃Al ends, before relaxing and in one cell of its face, in Cu₂, CuAl at 0.8 Å, CuAl at 2.3 Å", "Sb₂Te ends, before relaxing and in one cell of its face, in Sb, Sb at 1.5 Å"], "other_endings": ["in the same DFT with Cu₃Al ending in CuAl, Cu₂ at 0.8 Å, Cu₂ at 2.2 Å, which ranks 0.17 J/m² behind: contact potential −0.21 eV and work of separation 0.92 J/m², with a bare work function of 4.53 eV for Cu₃Al and Sb–Cu nearest across (its joined cell's furthest atom, of Sb, moved 0.37 Å)", "in the same DFT with Sb₂Te ending in Te, Sb at 1.7 Å, which ranks 0.23 J/m² behind: contact potential −0.40 eV and work of separation 0.84 J/m², with a bare work function of 4.43 eV for Sb₂Te and Te–Cu nearest across (its joined cell's furthest atom, of Te, moved 0.43 Å)"], "bonding": "shortest distance across 2.59 Å (Sb–Cu, the film's atom first); contacts within 1.17 times their covalent radii and 0.7 Å of both atoms' shortest: Sb–Cu 15.7 per nm² at 2.59–2.84 Å, Sb–Al 1.6 per nm² at 2.95 Å", "structure": {"cell_A": [[4.175, 0.0, 0.0], [0.0, 15.288, 0.0], [0.0, 0.0, 43.2]], "symbols": "Cu Cu Cu Al Al Cu Cu Cu Cu Cu Cu Al Al Cu Cu Cu Cu Cu Cu Al Al Cu Cu Cu Cu Cu Cu Al Al Cu Cu Cu Cu Cu Cu Al Al Cu Cu Cu Cu Cu Cu Al Al Cu Cu Cu Cu Cu Cu Al Al Cu Cu Cu Cu Cu Cu Al Al Cu Cu Cu Cu Cu Cu Al Al Cu Cu Cu Te Sb Te Sb Te Sb Sb Sb Sb Te Sb Te Sb Te Sb Sb Sb Sb Te Sb Te Sb Te Sb Sb Sb Sb Te Sb Te Sb Te Sb Sb Sb Sb", "substrate_atoms": 72, "positions_from_the_learned_potential_A": [[2.09, 1.26, 7.17], [2.09, 3.83, 7.17], [4.18, 15.29, 7.77], [4.17, 2.55, 7.69], [2.09, 15.29, 9.31], [2.09, 2.55, 9.33], [4.18, 1.28, 10.02], [4.17, 3.81, 10.02], [2.09, 1.28, 11.5], [2.09, 3.82, 11.5], [0.0, 0.0, 12.23], [0.0, 2.55, 12.24], [2.09, 0.0, 13.69], [2.09, 2.55, 13.71], [0.0, 1.28, 14.45], [0.0, 3.82, 14.45], [2.09, 1.28, 15.91], [2.09, 3.81, 15.92], [0.0, 15.29, 16.6], [0.0, 2.56, 16.68], [2.09, 0.01, 18.14], [2.09, 2.55, 18.21], [4.17, 1.27, 18.79], [4.17, 3.85, 18.91], [2.09, 6.36, 7.17], [2.09, 8.93, 7.17], [4.18, 5.09, 7.77], [4.17, 7.64, 7.69], [2.09, 5.1, 9.31], [2.09, 7.64, 9.33], [4.18, 6.38, 10.02], [4.17, 8.91, 10.02], [2.09, 6.37, 11.5], [2.09, 8.92, 11.5], [0.0, 5.1, 12.23], [0.0, 7.64, 12.24], [2.09, 5.1, 13.69], [2.09, 7.64, 13.71], [4.18, 6.36, 14.43], [0.0, 8.93, 14.43], [2.09, 6.37, 15.88], [2.09, 8.93, 15.89], [0.0, 5.09, 16.63], [4.17, 7.65, 16.58], [2.09, 5.13, 18.11], [2.09, 7.65, 18.13], [4.17, 6.36, 18.73], [4.17, 8.92, 18.75], [2.09, 11.46, 7.17], [2.09, 14.02, 7.17], [4.18, 10.19, 7.77], [4.17, 12.74, 7.69], [2.09, 10.19, 9.31], [2.09, 12.74, 9.33], [4.18, 11.47, 10.02], [4.17, 14.01, 10.02], [2.09, 11.47, 11.5], [2.09, 14.01, 11.5], [0.0, 10.19, 12.23], [0.0, 12.74, 12.24], [2.09, 10.19, 13.69], [2.09, 12.74, 13.71], [0.0, 11.47, 14.45], [4.18, 14.01, 14.44], [2.09, 11.47, 15.92], [2.09, 14.01, 15.91], [0.0, 10.2, 16.65], [4.17, 12.73, 16.66], [2.09, 10.16, 18.13], [2.09, 12.75, 18.19], [0.0, 11.46, 18.91], [4.17, 14.02, 18.8], [0.01, 12.52, 36.03], [2.09, 13.83, 34.35], [0.0, 15.17, 32.38], [0.0, 12.7, 30.45], [2.09, 13.99, 28.74], [0.0, 15.2, 26.14], [4.17, 12.67, 24.61], [2.09, 14.06, 22.59], [0.0, 0.02, 21.06], [2.09, 8.7, 36.03], [0.01, 10.01, 34.35], [2.09, 11.35, 32.38], [2.09, 8.88, 30.45], [0.0, 10.17, 28.74], [2.09, 11.38, 26.14], [2.08, 8.88, 24.55], [0.01, 10.24, 22.33], [2.09, 11.76, 20.72], [0.01, 4.88, 36.03], [2.09, 6.19, 34.35], [0.0, 7.53, 32.38], [0.0, 5.06, 30.45], [2.09, 6.35, 28.74], [0.0, 7.56, 26.14], [4.17, 5.04, 24.61], [2.09, 6.32, 22.48], [0.01, 7.62, 20.97], [2.09, 1.06, 36.03], [0.01, 2.37, 34.35], [2.09, 3.7, 32.38], [2.09, 1.24, 30.45], [0.0, 2.53, 28.74], [2.09, 3.73, 26.14], [2.09, 1.25, 24.59], [0.01, 2.54, 22.49], [2.09, 3.83, 20.75]], "relaxed_positions_A": [[2.09, 1.26, 7.17], [2.09, 3.83, 7.17], [4.18, 15.29, 7.77], [4.17, 2.55, 7.69], [2.09, 15.29, 9.31], [2.09, 2.55, 9.33], [4.18, 1.28, 10.02], [4.17, 3.81, 10.02], [2.09, 1.28, 11.5], [2.09, 3.82, 11.5], [0.0, 0.0, 12.23], [0.0, 2.55, 12.24], [2.09, 0.0, 13.69], [2.09, 2.55, 13.71], [0.0, 1.28, 14.47], [0.0, 3.82, 14.47], [2.09, 1.28, 15.92], [2.09, 3.81, 15.96], [0.0, 15.29, 16.64], [0.0, 2.55, 16.73], [2.09, 0.0, 18.15], [2.09, 2.53, 18.26], [4.18, 1.26, 18.86], [4.18, 3.84, 18.94], [2.09, 6.36, 7.17], [2.09, 8.93, 7.17], [4.18, 5.09, 7.77], [4.17, 7.64, 7.69], [2.09, 5.1, 9.31], [2.09, 7.64, 9.33], [4.18, 6.38, 10.02], [4.17, 8.91, 10.02], [2.09, 6.37, 11.5], [2.09, 8.92, 11.5], [0.0, 5.1, 12.23], [0.0, 7.64, 12.24], [2.09, 5.1, 13.69], [2.09, 7.64, 13.71], [4.18, 6.36, 14.45], [0.0, 8.93, 14.46], [2.09, 6.37, 15.9], [2.09, 8.92, 15.91], [0.0, 5.09, 16.66], [4.18, 7.64, 16.64], [2.09, 5.13, 18.14], [2.09, 7.64, 18.15], [4.18, 6.36, 18.83], [4.17, 8.91, 18.82], [2.09, 11.46, 7.17], [2.09, 14.02, 7.17], [4.18, 10.19, 7.77], [4.17, 12.74, 7.69], [2.09, 10.19, 9.31], [2.09, 12.74, 9.33], [4.18, 11.47, 10.02], [4.17, 14.01, 10.02], [2.09, 11.47, 11.5], [2.09, 14.01, 11.5], [0.0, 10.19, 12.23], [0.0, 12.74, 12.24], [2.09, 10.19, 13.69], [2.09, 12.74, 13.71], [0.0, 11.47, 14.48], [4.18, 14.01, 14.46], [2.09, 11.48, 15.96], [2.09, 14.01, 15.91], [-0.0, 10.21, 16.68], [4.18, 12.75, 16.71], [2.09, 10.15, 18.16], [2.09, 12.76, 18.23], [0.0, 11.46, 18.95], [4.18, 14.02, 18.88], [0.01, 12.46, 36.26], [2.09, 13.77, 34.58], [0.0, 15.11, 32.61], [0.0, 12.65, 30.68], [2.09, 13.94, 28.98], [0.0, 15.14, 26.38], [4.18, 12.62, 24.85], [2.09, 14.03, 22.65], [0.0, 0.04, 21.17], [2.09, 8.64, 36.26], [0.01, 9.95, 34.58], [2.09, 11.29, 32.61], [2.09, 8.82, 30.68], [0.0, 10.11, 28.98], [2.09, 11.32, 26.38], [2.09, 8.81, 24.78], [0.0, 10.25, 22.41], [2.09, 11.71, 20.77], [0.01, 4.82, 36.26], [2.09, 6.13, 34.58], [0.0, 7.47, 32.61], [0.0, 5.0, 30.68], [2.09, 6.29, 28.98], [0.0, 7.5, 26.38], [4.18, 5.0, 24.85], [2.09, 6.29, 22.55], [0.0, 7.63, 21.09], [2.09, 1.0, 36.26], [0.01, 2.31, 34.58], [2.09, 3.65, 32.61], [2.09, 1.18, 30.68], [0.0, 2.47, 28.98], [2.09, 3.68, 26.38], [2.09, 1.19, 24.8], [0.0, 2.58, 22.59], [2.09, 3.82, 20.79]], "largest_force_eV_per_A": 0.036}, "notes_on_the_results": {"warnings": ["Sb₂Te has few states at its Fermi level, which its faces, strain or doping can therefore move, and it's calculated without spin–orbit coupling."]}, "run_times": ["structure search with the learned potential PET-MAD and D3 (108 atoms): 176 s on 16 vCPUs (AMD EPYC).", "r²SCAN+rVV10 relaxation of a slab in our DFT code, 7 runs (36 to 108 atoms): 48 to 943 s each on 16 vCPUs (AMD EPYC).", "r²SCAN+rVV10 single point of a slab in our DFT code, 3 runs (108 atoms): 398 to 525 s each on 60 vCPUs (AMD EPYC, Intel Xeon).", "r²SCAN+rVV10 single point of a slab in our DFT code, 4 runs (36 to 72 atoms): 73 to 964 s each on 16 vCPUs (AMD EPYC, Intel Xeon)."]}